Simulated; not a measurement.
{"formula": "SrHfO3", "space_group": "Pnma", "property": "the gap and the moments in a hybrid functional", "method": {"name": "a hybrid functional, starting from the crystal as relaxed in r²SCAN", "program": "dft", "settings": {"hybrid": "r2SCAN0"}, "run_in": "r²SCAN0", "as_run": ["The DFT code calculated the crystal as relaxed in r²SCAN, with no atom moved, in r²SCAN0, which has 25% exact exchange at every range, with the rest of exchange and correlation from r²SCAN."], "in_general": "Bands and any moments are made self-consistent in the hybrid from the ground state's magnetic order, with atoms held and without spin–orbit coupling. The less a crystal screens, the more exact exchange it needs. In our tests against 125 nonmagnetic solids' measured gaps, HSE06 was mostly nearer where PBE0 gave under 5 eV, which averaged 0.5 too wide. PBE0 was nearer above. Beyond 6.5 eV both fell short. The DFT code gives the levels and the moments, and our own scripts find the band edges among them."}, "notes": ["The DFT code calculated the crystal as relaxed in r²SCAN, with no atom moved, in r²SCAN0, which has 25% exact exchange at every range, with the rest of exchange and correlation from r²SCAN."], "values": {"band_gap_by_r²SCAN0_in_eV": 7.01}, "structure": {"cell": {"a": 5.798, "b": 8.164, "c": 5.768}, "sites": [["Sr", "4c", 0.0264, 0.25, 0.4943], ["Hf", "4a", 0, 0, 0], ["O", "4c", 0.4849, 0.25, 0.5694], ["O", "8d", 0.2176, 0.5365, 0.7175]], "relaxed_in": "r²SCAN", "starting_structure": "a calculated one from the Materials Project"}, "notes_on_the_results": {"notes": ["Band gap (r²SCAN0): 7.01 eV, direct, at Γ. The valence bands are as high at the zone-boundary point k = (0.5, 0, 0.5), to within 0.01 eV. r²SCAN's own gap is 4.78 eV, and direct. Here k is in the reciprocal axes of the conventional cell."]}, "run_times": {"this_calculation": ["r²SCAN0 single point with band energies (20 atoms, 24 k-points, bands at 5 k-points): 35 s on 16 vCPUs (AMD EPYC)."]}}